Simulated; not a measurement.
{"formula": "ZnTa2O6", "space_group": "P4_2/mnm", "property": "point defect", "of": {"defect": "Zn vacancy"}, "method": {"name": "r²SCAN supercell at one k-point, searched from several starting structures in PBEsol, corrected for its size, and set against HSE06's band edges", "program": "VASP 6.6.1, with our DFT code for the band edges and the permittivity, and pydefect 0.10.1 for the correction", "known_error": "This sort of defect wasn't checked systematically, but donors' levels deeper than 0.1 eV were 0.4 eV from measured ones on average, and anion vacancies' 0.6 eV; formation energies were 0.5 eV off for Schottky and Frenkel pairs, nearly all in halides, and a like calculation of neutral oxygen vacancies was 0.8 eV off."}, "notes": ["Charges from +4 to −2 were calculated, in a supercell of 72 atoms whose images lie 9.5 Å apart. There, at one mean-value k-point, away from Γ, VASP relaxed 37 defect structures with PBEsol, and then, with r²SCAN, the best at each charge that the defect held. A relaxation stops, often at its first step in the second functional, once it is predicted to gain under 4 meV more in the first or 8 meV in the second, and that gain is counted. One that runs out of steps may have up to 50 meV left. The size correction (after Kumagai and Oba) uses a static permittivity of 38 to 40 by axis.", "At a charge of 0 or above, the vacancy's holes can bond the anions around it in many ways. So further starting structures brought those anions together, or moved one towards the empty site. The most promising new structures, if any, were also relaxed in r²SCAN, and count where it finds them clearly lower. A still lower one isn't ruled out.", "Each charge's spin was chosen at a k-point that splits degenerate levels, and in PBEsol unless another came close there, so a higher one may be the true one. Only the nearest neighbours are listed, so longer bonds may be left out. In such a compound of Ta, HSE06's gap may be too wide as well as too narrow, and the levels' depths err with it. The edges' error also passes into the formation energies of charged states, and of those with a shallow or localised carrier.", "The remaining notes are on the crystal's structure and ground state.", "In a wide-gap oxide of Ti, V, Nb, Ta, Mo or W, the gap in r²SCAN is typically 0 to 15% below the measured edge of absorption, by our tests."], "caution": "Some of these results are doubtful; see the notes after them.", "values": {"host_band_gap_eV": 4.47, "stable_charges": null, "transition_levels": [{"charges": "+3/+2", "above_valence_band_eV": null, "below_conduction_band_eV": null}, {"charges": "+2/+1", "above_valence_band_eV": null, "below_conduction_band_eV": null}, {"charges": "+1/-2", "above_valence_band_eV": null, "below_conduction_band_eV": null}], "formation_energy_with_fermi_level_at_valence_band_top_eV": {"+3": null, "+2": null, "+1": null, "0": 4.43, "-2": 5.28}, "formation_energy_with_fermi_level_in_mid_gap_eV": null, "growth_for_these_energies": {"favours_the_defect": "most", "chemical_potentials_from_elements_at_0_K_eV": {"Zn": -2.35}, "in_equilibrium_with": ["O₂ gas at 1000 K and 1 bar", "solid Ta₂O₅ (structure by analogy)"]}, "opposite_growth": {"chemical_potentials_from_elements_at_0_K_eV": {"Zn": 0.0}, "in_equilibrium_with": ["elemental Zn"], "adds_to_formation_energy_eV": 2.35}, "unpaired_electrons": {"+3": 1, "+2": 2, "-2": 0}}, "structure": {"cell": {"a": 4.739, "c": 9.188}, "sites": [["Zn", "2a", 0, 0, 0], ["Ta", "4e", 0, 0, 0.332], ["O", "4f", 0.3109, 0.3109, 0], ["O", "8j", 0.2957, 0.2957, 0.323]], "relaxed_in": "r²SCAN", "starting_structure": "a calculated one from the Materials Cloud three-dimensional crystals database, as copied in the data set Massive Atomic Diversity"}, "ground_state": {"method": "r²SCAN", "program": "our DFT code", "energy_above_hull_meV_per_atom": 7, "magnetic_order": "none"}, "notes_on_the_results": {"notes": ["Aligned by the mean electrostatic potential, HSE06's valence-band top lies 0.72 eV below r²SCAN's, and its conduction-band bottom 0.33 eV above r²SCAN's, whose gap is 3.42 eV with the supercell's settings. These values leave out spin–orbit coupling, which narrows the ground state's gap by 0.02 eV. Unless it is said below, a deep level stays put while those edges move, so its depth changes by that edge's shift.", "The level (+1/−2) isn't given: a further electron may well be held like the one before it, but this method can't show how deeply. The charge of −2 may not be stable at all, since the state at a charge of +1 may lie lower.", "At a charge of −2, its 6 nearest O (at first 2.08 to 2.13 Å away) move about 0.1 Å outwards. At a charge of +2, with two unpaired electrons and 87% of the atoms' spin on two O, one O atom nearby moves 1.4 Å, and then has 1 O at 1.24 Å. At a charge of +3, with one unpaired electron and 91% of the atoms' spin on three O, one O atom nearby moves 1.8 Å, into the empty site, and then has 2 O at 1.37 Å.", "Where this defect's charge is +3 or +2, an atom has left its site, or a carrier lies some way off, so the defect has no clear centre. The size correction's point charge is then put at whichever of several places, among the defect's parts, makes the correction largest. One point charge describes so extended a defect only roughly, so those energies and their levels are less sure.", "States at a charge of +4 and +1 aren't counted, since this method can't put a further, loosely held hole on the same footing as the trapped first one.", "There is only a bound on the energy at a charge of +1, so the levels on either side aren't settled, and nor is the energy in mid-gap. With the Fermi level at the valence-band top, Ta on Zn's site and a distant vacancy of Ta together may cost less, so there this vacancy may turn into such a pair.", "These numbers aren't settled, and are only for information. The charges that came out stable are +3, +2 and −2.", "With the Fermi level at the valence-band top, the formation energy is 4.93 eV at a charge of −1. By these runs that charge is never stable.", "O₂ is taken as no richer than at 1000 K and 1 bar, and all else is at 0 K. With the Fermi level less than 1.83 eV below the conduction-band bottom its energy is below zero, so it would form until it had pushed the Fermi level back.", "Separate calculations, on this crystal or similar ones, suggest that, at a charge of +1, the vacancy may have a lower structure than this search found, in which an atom of another element has left its own site for the empty one. So the values that this is estimated to change most aren't given, and others may be off by some tenths of an eV. The other values and notes are for the structures that were found, which may persist behind a barrier that wasn't calculated.", "At one or more charges, the potentials at the distant atoms, on which the correction for the supercell's size is aligned, disagree among themselves. So that correction is unusually uncertain there, and the values that it's likeliest to spoil aren't given.", "The remaining notes are on the crystal's structure and ground state.", "The crystal lies 7 meV per atom above another structure of this formula, a measured one (COD 2002311) in space group Pbcn."]}, "run_times": {"this_property": ["Our DFT code, r²SCAN single point (18 atoms, 75 k-points): 10 s on 4 vCPUs (AMD EPYC).", "Our DFT code, HSE06 single point with band energies (18 atoms, 32 k-points, bands at 1 k-point): 25 s on 16 vCPUs (AMD EPYC).", "Our DFT code, r²SCAN single point with band energies (18 atoms, 108 k-points, bands at 4 k-points): 9 s on 4 vCPUs (AMD EPYC).", "Our DFT code, r²SCAN DFPT Γ-point phonons, permittivity and Born charges with their ground state (18 atoms, 75 k-points, further k-points of its own for the field's response): 22 s on 16 vCPUs (AMD EPYC).", "pydefect, finite-size charge corrections, 46 runs: 2 to 5 s each on 4 vCPUs, summing to 1.9 min.", "Its runs, timed or not, include those on the perfect crystal, and any on an element, but not those behind its hull of competing phases."]}}